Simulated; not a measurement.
{"formula": "NbCr2", "space_group": "Fd-3m", "property": "electron–phonon coupling and superconductivity", "method": {"name": "Harmonic phonons and their coupling to the electrons by linear response in r²SCAN, without spin–orbit coupling, and then the isotropic Eliashberg equations, with an assumed μ* of 0.13, the conventional value (arXiv:cond-mat/9604124), which we take at the phonons' root mean square energy", "program": "dft", "known_error": "In our tests on 39 superconductors it gave 0.3 to 5.5 times the measured transition temperature, and typically 1.3 times, on 20 its λ was typically 1.5 times the value inferred from experiment, and a few metals that hardly superconduct, or don't, got transitions of up to 12 K."}, "notes": ["The mesh of phonons stands for a supercell 12 Å wide. The electrons' smearing of 0.4 eV, with which the phonons were calculated, can hide a weak charge-density wave. For the sums over the Fermi surface, the phonons and their coupling were interpolated onto a much denser mesh.", "Spin fluctuations are left out, and if they are strong here they would lower the transition, or remove it.", "In our test, V and two compounds of Ni got three to five times their measured transitions, and other crystals that are rich in V, Cr or Ni may too.", "Our own script gets the gap at 0 K, which is Δ and not 2Δ, from the isotropic transition by Mitrović's fit, the coherence length from that gap, and the penetration depth from λ and the plasma energy, as means over directions for a crystal without defects.", "The remaining notes are on the crystal's structure and ground state.", "r²SCAN puts the magnetic metals Cr, Fe and Co too low in energy beside many of their compounds, so one that has been made can seem unstable, most of all where that element is among its competing phases."], "caution": "Some of these results are doubtful; see the notes after them.", "values": {"electron_phonon_coupling_lambda": 0.95, "lambda_by_the_element_that_moves": {"Nb": 0.36, "Cr": 0.59}, "three_lowest_branches_share_of_lambda_percent": 33, "most_strongly_coupled_share_of_the_zone_that_gives_half_of_lambda_percent": 42, "superconducting_temperature_K": 13, "superconducting_temperature_at_other_mu_star_K": {"0.10": 15, "0.16": 10}, "superconducting_temperature_anisotropic_K": 13, "superconducting_temperature_by_mcmillans_formula_K": 13, "superconducting_temperature_by_allen_and_dynes_formula_K": 14, "superconducting_gap_meV": 2.1, "gap_spread_percent": 24, "london_penetration_depth_nm": 68, "coherence_length_nm": 14, "sommerfeld_coefficient_with_phonon_enhancement_mJ_per_K2_per_mol_of_formula_units": 16, "states_of_both_spins_at_fermi_level_per_eV_per_atom": 1.13, "plasma_energy_eV": 4.0, "root_mean_square_fermi_speed_1e6_m_per_s": 0.28, "coupling_weighted_logarithmic_mean_phonon_energy_meV": 20, "coupling_weighted_root_mean_square_phonon_energy_meV": 24, "lambda_times_mean_square_phonon_energy_meV2": 540, "phonon_energy_below_which_half_of_lambda_lies_meV": 22, "highest_phonon_energy_meV": 51}, "structure": {"origin_choice": 2, "cell": {"a": 6.914}, "sites": [["Nb", "8a", 0.125, 0.125, 0.125], ["Cr", "16d", 0.5, 0.5, 0.5]], "relaxed_in": "r²SCAN", "starting_structure": "a measured one from the Crystallography Open Database"}, "ground_state": {"method": "r²SCAN", "program": "dft", "energy_above_hull_meV_per_atom": 151, "magnetic_order": "none"}, "notes_on_the_results": {"notes": ["The density of states is averaged over much less than 0.1 eV, and a mean over that range differs from it.", "The anisotropic transition temperature is from equations that let the gap vary over the Fermi surface, and follow the density of states away from the Fermi level. At a quarter of that temperature, the middle 90% of the states at the Fermi level have gaps of 1.87 to 2.40 meV, a spread of 24% of their mean.", "With an eighth of the points on the mesh for the Fermi surface, λ comes out within 1%, and the transition within 0.1 K. The full mesh's density of states is within 3% of the converged one. The phonons' own mesh wasn't refined. At q = (0.5, 0.5, 0.5) in the reciprocal axes of the cell that is given, where a distortion would double the primitive cell, the phonons are merely interpolated, so an instability there could be missed."]}, "run_times": {"this_property": ["r²SCAN single point, 2 runs (6 atoms): 4 s (5×5×5 k-mesh) and 5 s (10×10×10 k-mesh) on 4 vCPUs (AMD EPYC).", "r²SCAN relaxation (6 atoms, 8×8×8 k-mesh, 3 steps): 5 s on 4 vCPUs (AMD EPYC).", "r²SCAN DFPT electron–phonon coupling with its ground state, Boltzmann resistivity and Eliashberg equations (6 atoms, 432 k-points, 16-point q-mesh, 8,192-point fine k- and q-mesh): 14 min on 16 vCPUs (AMD EPYC).", "Together these used 3.6 vCPU-hours."]}}